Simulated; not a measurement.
{"property": "capture of carriers at a defect's level", "host": "Hf₀.₅Zr₀.₅O₂ in hafnia's polar orthorhombic form, with Hf and Zr in alternate (001) planes", "formula": "HfZrO4", "space_group": "Pc", "defect": "Sc on a site of Hf next to a vacancy of O", "symbol": "Sc_Hf–v_O", "level": "(-1/-2)", "lies_on": "site 3 of O's 4 kinds (2 Hf and 2 Zr at a mean 2.19 Å in the crystal)", "series": ["Capture at the levels of Sc_Hf–v_O in Hf₀.₅Zr₀.₅O₂ in hafnia's polar orthorhombic form, with Hf and Zr in alternate (001) planes", "Capture at the (-1/-2) level of Sc_Hf in Hf₀.₅Zr₀.₅O₂ in hafnia's polar orthorhombic form, with Hf and Zr in alternate (001) planes, alone and with a neighbouring defect", "Capture at the (-1/-2) level of v_O in Hf₀.₅Zr₀.₅O₂ in hafnia's polar orthorhombic form, with Hf and Zr in alternate (001) planes, alone and with a neighbouring defect"], "method": "Every value is calculated by DFT, and not measured, in our plane-wave PAW DFT code. Each is under its method's name: the screened hybrid HSE06; DD-r²SCAN, which is r²SCAN with a share of 1/ε∞ = 0.205 of unscreened exact exchange; the middle-range hybrid HISS; or plain r²SCAN, whose gap is too narrow. The cell has 144 sites, on r²SCAN's lattice, with one mean-value k-point and smooth cutoffs centred on 510 eV (HSE06 and HISS) and 540 eV (DD-r²SCAN and r²SCAN). Each charge's start came from a search of many sites, shapes and spins in r²SCAN and HSE06, on an earlier build. HSE06 relaxed those starts. To find two states that a downhill path joins, one charge's structure is then given the other charge and relaxed. Each method relaxed both states at those spins, and followed each along the line through the minima, with closed shells kept unpolarised. Lower electronic states were searched for at both minima's structures, and not at the other points. The points take a looser SCF tolerance than the default, which moved a test's energy by under 0.2 meV. Where the carrier leaves its orbital on the defect, the difference of the two curves is extended as a straight line. Levels have Kumagai and Oba's correction (Phys. Rev. B 89, 195205), and count from that method's own band edges. The ions beyond the cell are added, as a second vibration that a point charge displaces, to the relaxation energies, Huang–Rhys factors, light, barriers and cross-sections. Cross-sections follow Alkauskas, Yan and Van de Walle (Phys. Rev. B 90, 075202), on each method's anharmonic curves. All take HSE06's electron–phonon coupling with the bands within 26 meV of the edge, uncorrected for the cell's charge, and a point charge's Sommerfeld factor at HSE06's harmonic mean mass. That analysis is by our own code. There is no spin–orbit coupling, dispersion term, vibrational entropy or narrowing of the gap by vibrations.", "lab_check": {"result": "This kind missed most of the marks that were set before it was compared with measurements. Only its levels passed. The figures are HSE06's, mostly for Si, Ge and GaN, and no gate oxide or silicon nitride was checked.", "levels": "Passed in HSE06 and DD-r²SCAN, and missed in the other two. 55 of 57 were found, and missed by 0.13 eV on average (10% of the gap), and by up to 0.67. DD-r²SCAN's missed by 0.13, HISS's by 0.18 and r²SCAN's by 0.28. Differences within a host missed by 0.14 eV, which is 90% of their mean size, though those over 0.2 eV had the right sign in 93% of pairs. The only three in oxides (Ga₂O₃ and ZnO) were all about 0.4 eV too shallow (34 to 71% of their depth). HSE06's gaps of GaN and AlN are 8% too narrow, and the other hybrids' 5 to 16% too wide. Oxides' gaps may be further off.", "relaxation_energies": "Missed. 20 were too large by 0.17 eV on average (53% of the measured mean), as an offset and not a factor, and the other hybrids' were larger still. In GaN about 0.07 eV of that comes from how the measured ones are defined. Changes within a host were good to 28%, and those over 0.1 eV had the right sign in 96% of pairs. Ten phonon energies were 37% too low, largely as they leave out the ions beyond the cell.", "light": "Missed. All 16 energies were too low, by 0.45 eV on average (17%; DD-r²SCAN's missed by 12% and HISS's by 11%) and by up to 1.3 in ZnO, though changes over 0.2 eV within a host all had the right sign. Ten widths in GaN were within 11% on average, but their order was unreliable.", "cross_sections": "Missed badly. 30 of 44 got a value. The 16 that release under three times their relaxation energy were off by a median factor of 10, and by up to 10⁵. The other 14 were off by a median factor of about 6,000, and by up to 10¹⁰ or more, nearly all too low, as were all 7 at attractive centres.", "barriers": "Missed. The cross-sections' own had a value for only 11, which missed by 0.02 eV on average, or as much as their size. Of the 16 classical barriers on the curves, 8 were under 0.1 eV, and the rest were 0.12 to 2.3 eV. So a high barrier or a small cross-section here doesn't show that the real capture is slow."}, "known_error": "A random sample, of 69 levels of 25 defects, was repeated in HSE06 in a cell about twice as large, at one k-point. In gaps over 2 eV the levels moved by 0.3% of the gap on average, the relaxation energies by 1.5% of their mean and the barriers by 5% of theirs. In narrower gaps those were 1.3%, 7% and 27%, the last mostly in a few cases. Cross-sections typically moved under twofold, but at worst by over 10⁵ (in Ge). By the later, fuller set of those repeats, about one in nine distances between the minima, and one in seven Huang–Rhys factors, moved by 10% or more. Searching 26 crossings in all coordinates changed their barriers by about 20% of their mean, and lowered 5 by over 0.1 eV. In a small cell, VASP's HSE06 repeated 172 sums of the two relaxation energies to 0.3% of their mean in the wider gaps, and to 0.5% in the narrower. In one more it ended in another electronic state, and was 55% higher. A barrier that rests on an extended curve is rough. Searching 61 defects again, with three times the random moves, found a lower state at 7 of their 183 stable charges (4%).", "definitions": "Q is the mass-weighted distance along the straight line from the higher charge's minimum (x = 0) to the lower's (x = 1). A charge's relaxation energy is its energy at the other's structure above its own minimum. Its phonon energy is from the cell's curvature along Q about that minimum, and its Huang–Rhys factor counts the phonons in its relaxation. A barrier on the curves is the least classical energy at which the two states meet, with the carrier at its band's edge. Tunnelling or a crossing off the line can make a real activation energy far lower, and a repulsive centre's field adds to it. Marcus's is (released − λ)²/4λ, for the mean relaxation energy λ, where the two are within twofold. A capture is inverted if it releases more than the final charge's relaxation energy. Light's energies are vertical ones, between the level and that band's edge. They're given where they lie in the gap and both charges keep the carrier on the defect, and don't show that it glows. A width is at half height, for a Gaussian. It takes one vibration along the line for all those in the cell, and so is narrower than they would give wherever soft and stiff ones both take part. A cross-section is for direct capture by many phonons alone, into one final structure, and is the coefficient over √(3kT/m), with the density-of-states mass. It leaves out capture through excited or hydrogen-like states, other vibrations, Auger capture and light, so a real one can be far larger. The carrier is taken to be in its band, though many oxides trap holes by themselves. A host's atom between the sites, with an empty site beside it, has sometimes just swung aside by about 1 Å, with its bonds whole. A small v is a vacancy.", "notes_with_values_in_HSE06_unless_they_name_another_method": ["In this host HSE06 traps a hole with no defect, about 0.35 eV from its band's edge. So a defect binds one only by as much as its level is deeper than that.", "Some of these results are doubtful; see the notes after them."], "band_gap_eV": {"HSE06": 5.62, "DD-r²SCAN": 6.33, "HISS": 6.49, "r²SCAN": 4.47}, "level_above_valence_band_eV": {"HSE06": 5.33, "DD-r²SCAN": 5.71, "HISS": 6.07, "r²SCAN": 4.45}, "distance_between_the_minima_u½Å": {"HSE06": 1.97, "DD-r²SCAN": 2.02, "HISS": 2.04, "r²SCAN": 1.86}, "longest_move_of_an_atom_Å": {"HSE06": 0.12, "DD-r²SCAN": 0.12, "HISS": 0.12, "r²SCAN": 0.11}, "part_of_each_relaxation_energy_from_ions_beyond_the_cell_eV": 0.29, "states": [{"charge": -1, "net_spin_μB": 0, "structure_in_HSE06": "One Sc lies on a 7-fold site of Hf, with 6 O at 2.05 to 2.23 Å. A 4-fold site of O is empty, 2.35 Å from the Sc.", "relaxation_energy_eV": {"HSE06": 0.81, "DD-r²SCAN": 0.85, "HISS": 0.9, "r²SCAN": 0.73}, "phonon_energy_meV": {"HSE06": 33, "DD-r²SCAN": 34, "HISS": 35, "r²SCAN": 32}, "Huang_Rhys_factor": {"HSE06": 19.0, "DD-r²SCAN": 20.0, "HISS": 21.0, "r²SCAN": 17.0}}, {"charge": -2, "net_spin_μB": 1, "structure_in_HSE06": "One Sc lies on a 7-fold site of Hf, with 6 O at 2.07 to 2.25 Å. A 4-fold site of O is empty, 2.29 Å from the Sc.", "relaxation_is_a_rough_one_from_an_extended_curve_in": "HSE06, DD-r²SCAN, HISS and r²SCAN", "relaxation_energy_eV": {"HSE06": 0.69, "DD-r²SCAN": 0.74, "HISS": 0.78, "r²SCAN": 0.6}, "phonon_energy_meV": {"HSE06": 32, "DD-r²SCAN": 32, "HISS": 33, "r²SCAN": 29}, "Huang_Rhys_factor": {"HSE06": 16.0, "DD-r²SCAN": 18.0, "HISS": 18.0, "r²SCAN": 14.0}}], "electron_capture": {"reaction": "Sc_Hf–v_O(-1) + e⁻ → Sc_Hf–v_O(-2)", "centre": "repulsive", "energy_released_eV": {"HSE06": 0.29, "DD-r²SCAN": 0.62, "HISS": 0.42, "r²SCAN": 0.02}, "barrier_rests_on_an_extended_curve_in": "DD-r²SCAN, HISS and r²SCAN", "barrier_on_the_curves_eV": {"HSE06": 0.07, "DD-r²SCAN": 0.01, "HISS": 0.05}, "Marcus's_barrier_eV": {"HSE06": 0.07, "DD-r²SCAN": 0.01, "HISS": 0.05, "r²SCAN": 0.16}, "absorbed_light_that_frees_the_carrier_eV": {"HSE06": 1.11, "DD-r²SCAN": 1.47, "HISS": 1.32, "r²SCAN": 0.74}, "direct_multiphonon_cross_section_at_300_K_cm²": {"HSE06": 5.3e-17, "DD-r²SCAN": 4.6e-16, "HISS": 1.1e-16, "r²SCAN": 1.3e-18}, "its_range_among_the_hybrids_in_decades": 0.9, "in_HSE06": {"coupling_eV_per_u½Å": 0.054, "coupling_taken_at": "Sc_Hf–v_O(-2)", "Sommerfeld_factor_at_300_K": 0.015, "coefficient_at_300_K_cm³_per_s": 4.6e-10, "cross_section_cm²": {"150 K": 1e-17, "450 K": 1.2e-16}, "its_activation_energy_near_300_K_eV": 0.06}}, "hole_capture": {"reaction": "Sc_Hf–v_O(-2) + h⁺ → Sc_Hf–v_O(-1)", "centre": "attractive", "energy_released_eV": {"HSE06": 5.33, "DD-r²SCAN": 5.71, "HISS": 6.07, "r²SCAN": 4.45}, "barrier_on_the_curves_eV": {"HSE06": "over 2.5", "DD-r²SCAN": "over 2.5", "HISS": "over 2.5", "r²SCAN": "over 2.5"}, "Marcus's_barrier_eV": {"HSE06": "over 2.5", "DD-r²SCAN": "over 2.5", "HISS": "over 2.5", "r²SCAN": "over 2.5"}, "emitted_light_eV": {"HSE06": 4.51, "DD-r²SCAN": 4.86, "HISS": 5.18, "r²SCAN": 3.72}, "its_width_at_0_K_eV": {"HSE06": 0.49, "DD-r²SCAN": 0.5, "HISS": 0.51, "r²SCAN": 0.47}, "doubts_on_the_cross_section": "In HSE06 the capture releases over three times its relaxation energy, where one vibration gives far too little, and other routes usually take over. An attractive centre often captures much faster through its hydrogen-like states.", "direct_multiphonon_cross_section_at_300_K_cm²": {"HSE06": "under 1e-24", "DD-r²SCAN": "under 1e-24", "HISS": "under 1e-24", "r²SCAN": "under 1e-24"}, "in_HSE06": {"coupling_eV_per_u½Å": 0.0059, "coupling_taken_at": "Sc_Hf–v_O(-2)", "Sommerfeld_factor_at_300_K": 18.0}}, "agreement_between_methods": {"the_level_lies": {"in the gap's upper half": "HSE06, DD-r²SCAN, HISS and r²SCAN"}, "the_lower_barrier_on_the_curves_is": {"the electron's": "HSE06, DD-r²SCAN, HISS and r²SCAN"}, "the_electron's_capture_is": {"not inverted": "HSE06, DD-r²SCAN, HISS and r²SCAN"}, "the_hole's_capture_is": {"inverted": "HSE06, DD-r²SCAN, HISS and r²SCAN"}, "range_of_λ_among_the_hybrids_as_percent_of_its_mean": 11}, "atoms_in_HSE06": {"orbital_that_takes_the_carrier": "By Löwdin's projections at x = 0.5 and one k-point, which can make like atoms differ, it has 27% on Zr1 (mostly d), 26% on Zr2 (mostly d), 11% on Hf1 (mostly d) and 10% on Sc1 (mostly d), and 6% on the half of the atoms that is furthest from the defect.", "bonds_and_near_distances_that_change_most_Å_from_-1_to_-2": ["Zr2–Zr1 3.474 → 3.315", "Zr2–Sc1 3.523 → 3.399", "Hf1–Zr2 3.360 → 3.248", "Zr2–O12 2.314 → 2.419", "Zr2–O14 2.077 → 2.164", "Hf2–O5 2.269 → 2.186", "O2–Sc1 2.119 → 2.187", "O13–Zr1 2.215 → 2.279", "O11–Zr1 2.053 → 2.108"], "shortest_distances_between_a_vacancy's_neighbours_Å": ["Hf–Zr 3.36 → 3.25 (3.43 in the perfect crystal)", "Hf–Zr 3.39 → 3.29 (3.48 in the perfect crystal)", "Zr–Zr 3.47 → 3.31 (3.54 in the perfect crystal)", "Zr–Sc 3.52 → 3.40 (3.48 in the perfect crystal)", "Hf–Sc 3.61 → 3.56 (3.53 in the perfect crystal)", "Zr–Sc 3.94 → 3.84 (3.90 in the perfect crystal)"], "columns": "atom | place at x = 0, in Å from the defect's middle | move to x = 1, in Å | moments at x = 0 and 1, in μB | Bader charges likewise", "nearest_atoms": ["Sc1 | 0.82 0.52 0.66 | -0.01 -0.04 -0.06 | 0.00 0.12 | 2.13 2.06", "O1 | -0.17 2.12 -0.18 | 0.03 0.06 0.05 | 0.00 0.02 | -1.39 -1.39", "Zr1 | -2.16 0.43 -1.92 | 0.03 -0.06 0.05 | 0.00 0.23 | 2.38 2.24", "Hf1 | -1.88 -1.87 0.55 | 0.00 0.02 -0.01 | 0.00 0.08 | 2.18 2.08", "O2 | 1.31 1.49 2.48 | -0.01 -0.01 0.01 | 0.00 0.00 | -1.36 -1.36", "O3 | -0.65 -0.53 1.77 | -0.01 0.00 0.02 | 0.00 0.00 | -1.41 -1.41", "O4 | 2.52 1.52 -0.16 | 0.00 0.00 -0.01 | 0.00 0.00 | -1.38 -1.38", "O5 | 1.77 -0.87 -0.67 | 0.08 -0.04 0.00 | 0.00 0.02 | -1.41 -1.42", "Zr2 | 0.43 -1.88 -1.89 | -0.09 0.04 0.05 | 0.00 0.30 | 2.50 2.26", "O6 | 2.03 -0.90 1.89 | -0.01 -0.01 0.00 | 0.00 0.00 | -1.38 -1.38", "O7 | -0.60 -0.50 -3.13 | -0.02 0.00 -0.05 | 0.00 0.02 | -1.41 -1.42", "O8 | -0.14 -2.88 -0.10 | 0.00 0.00 0.03 | 0.00 0.01 | -1.40 -1.40", "O9 | -3.45 -0.90 -0.66 | -0.02 0.02 0.02 | 0.00 0.01 | -1.40 -1.40", "O10 | -1.33 -2.93 -2.71 | 0.01 -0.07 -0.08 | 0.00 0.03 | -1.37 -1.38", "O11 | -1.34 2.16 -2.68 | 0.02 0.00 0.01 | 0.00 0.01 | -1.37 -1.38", "Hf2 | 3.37 -1.87 0.60 | 0.01 0.01 -0.01 | 0.00 0.01 | 2.78 2.77", "O12 | 2.03 -0.88 -3.23 | 0.01 0.03 -0.02 | 0.00 0.00 | -1.39 -1.39", "O13 | -3.98 1.46 -2.65 | 0.01 0.00 0.00 | 0.00 0.00 | -1.36 -1.36", "O14 | 1.28 -3.61 -2.66 | 0.01 0.01 0.01 | 0.00 0.01 | -1.37 -1.38"]}, "curves_in_HSE06": {"columns": "x | Q in u½Å | the cell's energy in eV above its own minimum, of Sc_Hf–v_O(-1) | of Sc_Hf–v_O(-2). Brackets mark a point that the curve leaves out, as one charge's electrons are changing their state there or before it, and a dash one that wasn't obtained.", "points": ["-2.30 | -4.53 | 2.580 | –", "-1.67 | -3.29 | 1.392 | –", "-1.09 | -2.14 | 0.596 | –", "-0.52 | -1.02 | 0.137 | (0.555)", "0.00 | 0.00 | 0.000 | (0.365)", "0.25 | 0.49 | 0.032 | 0.232", "0.50 | 0.98 | 0.130 | 0.109", "0.75 | 1.48 | 0.295 | 0.028", "1.00 | 1.97 | 0.527 | 0.000", "1.56 | 3.08 | 1.302 | 0.154", "2.10 | 4.14 | 2.380 | 0.613", "2.64 | 5.20 | 3.811 | 1.409", "3.21 | 6.31 | 5.663 | 2.607"]}, "host_crystal": {"primitive_cell_Å": ["0.0000 5.0511 0.0000", "-0.0077 0.0000 5.0781", "5.2654 0.0000 -0.0080"], "supercell_matrix": [[-2, 1, -1], [1, -2, -1], [-1, -2, 1]], "nearest_image_Å": 12.5, "means_over_directions_in_r²SCAN": {"optical_permittivity": 4.88, "static_permittivity": 23.6, "mean_longitudinal_optical_phonon_meV": 83}, "masses_of_one_band_and_valley_in_HSE06": {"electron": {"density_of_states": 1.8, "harmonic_mean": 1.8}, "hole": {"density_of_states": 2.5, "harmonic_mean": 1.7}}}, "notes_on_the_results": {"notes_with_values_in_HSE06_unless_they_name_another_method": ["In the search for starts this pair at -2 lay above its separated parts at every Fermi level, so there it isn't bound, and would last only while they can't move."]}, "run_times": ["HSE06 relaxation and search for lower electronic states in our DFT code, 3 runs (143 atoms): 28 to 49 s each on one H100.", "HSE06 in our DFT code: both charges' relaxations, the points of both curves, and the searches for lower electronic states (143 atoms): 198 s on one H100.", "HSE06 relaxation of the perfect supercell, and band edges in the primitive cell, in our DFT code (144 atoms): 24 s on one H200.", "HSE06 electron–phonon couplings with the band edges in our DFT code (143 atoms): 140 s on one H100.", "DD-r²SCAN in our DFT code: both charges' relaxations, the points of both curves, and the searches for lower electronic states (143 atoms): 272 s on one H100.", "DD-r²SCAN relaxation of the perfect supercell, and band edges in the primitive cell, in our DFT code (144 atoms): 24 s on one H200.", "HISS in our DFT code: both charges' relaxations, the points of both curves, and the searches for lower electronic states (143 atoms): 296 s on one H100.", "HISS relaxation of the perfect supercell, and band edges in the primitive cell, in our DFT code (144 atoms): 34 s on one H200.", "r²SCAN in our DFT code: both charges' relaxations, the points of both curves, and the searches for lower electronic states (143 atoms): 1,361 s on 32 vCPUs (AMD EPYC 9755).", "r²SCAN relaxation of the perfect supercell, and band edges in the primitive cell, in our DFT code (144 atoms): 17 s on 32 vCPUs (AMD EPYC)."]}